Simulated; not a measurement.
{"formula": "Sr2ZnP2", "space_group": "Cmc2_1", "property": "point defect", "of": {"defect": "interstitial H"}, "method": {"name": "r²SCAN+rVV10 supercell at one k-point, searched from several starting structures in PBEsol, corrected for its size, and set against HSE06's band edges", "program": "VASP 6.6.1, with our DFT code for the band edges and the permittivity, and pydefect 0.10.1 for the correction", "known_error": "Hydrogen's levels were 0.07 eV from measured ones on average in eight semiconductors; formation energies were 0.5 eV off for Schottky and Frenkel pairs, nearly all in halides, and a like calculation of neutral oxygen vacancies was 0.8 eV off."}, "notes": ["Charges from +1 to −1 were calculated, in a supercell of 50 atoms whose images lie 11.1 Å apart. There, at one mean-value k-point, away from Γ, VASP relaxed twelve defect structures with PBEsol, and then, with r²SCAN+rVV10, the best at each charge that the defect held. A relaxation stops, often at its first step in the second functional, once it is predicted to gain under 4 meV more in the first or 8 meV in the second, and that gain is counted. One that runs out of steps may have up to 50 meV left. The size correction (after Kumagai and Oba) uses a static permittivity of 14.3 to 18.2 by axis.", "H₂ is taken as no richer than at 1000 K and 1 bar, and all else is at 0 K.", "Only its likeliest places were calculated, so a lower one may have been missed. Only the nearest neighbours are listed, so longer bonds may be left out.", "The remaining notes are on the crystal's structure and ground state.", "The gap in r²SCAN+rVV10 is typically 20 to 30% too narrow, by our tests."], "structure": {"cell": {"a": 4.197, "b": 16.093, "c": 7.395}, "sites": [["Sr", "4a", 0, 0.0348, 0], ["Sr", "4a", 0, 0.2064, 0.3281], ["Zn", "4a", 0, 0.4054, 0.1412], ["P", "4a", 0, 0.165, 0.7215], ["P", "4a", 0, 0.4385, 0.7982]], "relaxed_in": "r²SCAN+rVV10", "starting_structure": "a calculated one from the Alexandria database"}, "values": {"host_band_gap_eV": 1.54, "stable_charges": [1, -1], "transition_levels": [{"charges": "+1/-1", "above_valence_band_eV": 0.79, "below_conduction_band_eV": 0.76}], "formation_energy_with_fermi_level_at_valence_band_top_eV": {"+1": 0.45, "-1": 2.02}, "formation_energy_with_fermi_level_in_mid_gap_eV": 1.22, "growth_for_these_energies": {"favours_the_defect": "most", "chemical_potentials_from_elements_at_0_K_eV": {"H": -0.71}, "in_equilibrium_with": ["H₂ gas at 1000 K and 1 bar"]}}, "ground_state": {"method": "r²SCAN+rVV10", "program": "our DFT code", "energy_above_hull_meV_per_atom": 0, "magnetic_order": "none"}, "notes_on_the_results": {"notes": ["Aligned by the mean electrostatic potential, HSE06's valence-band top lies 0.28 eV below r²SCAN+rVV10's, and its conduction-band bottom 0.13 eV above r²SCAN+rVV10's, whose gap is 1.13 eV with the supercell's settings. Unless it is said below, a deep level stays put while those edges move, so its depth changes by that edge's shift.", "The level (+1/−1) takes more than one electron at once (negative U), and there the charge 0 lies 0.74 eV higher by a hydrogen-like estimate.", "At a charge of +1, it has 1 P at 1.45 Å. At a charge of −1, it has 1 Zn at 1.73 Å and 3 Sr at 2.44 to 2.53 Å."]}, "run_times": {"this_property": ["Our DFT code, r²SCAN single point, 2 runs (10 atoms): 15 s (160 k-points) and 18 s (48 k-points) on 4 vCPUs (AMD EPYC).", "Our DFT code, r²SCAN single point with band energies, 2 runs (10 atoms, 48 k-points): 11 s (bands at 8 k-points) and 24 s (bands at 66 k-points) on 4 vCPUs (AMD EPYC).", "Our DFT code, HSE06 single point (10 atoms, 80 k-points): 48 s on 16 vCPUs (AMD EPYC).", "Our DFT code, r²SCAN single point with band energies (10 atoms, 80 k-points, bands at 4 k-points): 19 s on 4 vCPUs (Intel Xeon).", "Our DFT code, r²SCAN DFPT Γ-point phonons, permittivity and Born charges with their ground state (10 atoms, 120 k-points, 540-point k-mesh for the density and further k-points of its own for the field's response): 68 s on 16 vCPUs (AMD EPYC).", "pydefect, finite-size charge corrections, 12 runs: 2 to 4 s each on 4 vCPUs (Intel Xeon), summing to 29 s.", "Its runs, timed or not, include those on the perfect crystal, and any on an element, but not those behind its hull of competing phases."]}}